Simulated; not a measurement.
{"material": "monolayer GaTe on Rh(110)", "family": "contacts to monolayer semiconductors", "design": {"channel": "GaTe", "contact": "Rh", "face": "(110)"}, "system": "monolayer GaTe on Rh(110)", "channel": "GaTe", "contact": "Rh", "contact_structure": "fcc", "contact_face": "(110)", "method": "One unstrained sheet on a slab of the contact, relaxed in r²SCAN+rVV10 by our DFT code, with 0.1 eV of Gaussian smearing, from a structure that the learned potential PET-MAD had chosen and relaxed. The Fermi level and the electrostatic potential are from r²SCAN+rVV10 single points in our DFT code. The work of separation is from r²SCAN+rVV10 single points on the whole and its two parts, in our DFT code. The free sheet's HSE06 band edges, from our DFT code, with corrections for spin–orbit coupling and the k-mesh from r²SCAN+rVV10 in VASP 6.6.1 (our patched build), are placed by the electrostatic potential at the sheet's innermost atoms. The values are the cells' weighted mean. The sheet can shift the work function even of this contact's underside, so that is taken from a single point on each bare slab, with the contact's atoms left in place, in r²SCAN+rVV10 in our DFT code. The change in the vacuum level is counted from that bare underside too, so it includes any change that the sheet makes by moving the contact's top atoms.", "check_against_measurements": {"summary": "Against published spectra of 18 monolayers on clean conductors (such as those of Bruix et al.), hole barriers were 0.20 eV off (root mean square, and 0.64 at worst), and the change from one channel to another 0.13 eV off, while three monolayer transistors' electron barriers (Xing et al. and Liu et al.) were 0.16 to 0.63 eV under the calculated ones. The change from one contact to another is much less sure: in those spectra it was 0.23 eV off, no better than predicting no change (0.20), and in devices, mostly of thicker flakes that were calculated as one sheet, it was 0.34 eV off against 0.42, a gain that rests on one laboratory's series, with only 5 of 14 large calculated changes measured at half their size or more. One more measured contact gave no result, as its relaxation didn't settle. A later comparison, with one spectrum each of MoSSe, WSSe, PtTe₂, phosphorene, arsenene and PbI₂ (such as that of Sakano et al.), was worse: their hole barriers were 0.38 eV off (0.73 for phosphorene), and a change of channel 0.41 eV, against 0.73 for predicting none. Beyond those, only the dichalcogenides of Mo and W, PtSe₂, InSe and GaSe were compared. The other properties, the metallic compounds and most of the other contacts weren't.", "properties": {"electron barrier": {"bar": "missed, with an error of 0.23 eV in a change of contact in spectra, against 0.20 for predicting no change, though it met the bar in devices and, over all the spectra, for a change of channel", "least_change_taken_as_resolved": "0.45 eV"}, "hole barrier": {"bar": "missed, with an error of 0.23 eV in a change of contact in spectra, against 0.20 for predicting no change, though it met the bar in devices and, over all the spectra, for a change of channel", "least_change_taken_as_resolved": "0.45 eV"}}, "failed": {"a barrier's change between two contacts, against spectra": "an error in a change of 0.23 eV, against a bar of 0.40 and 0.20 for predicting no change, though it beat that against devices"}}, "limits": "This is an ideal, clean and static contact to an undoped sheet, unlike a metal that is evaporated straight onto one. The free sheet's edges are moved rigidly, which leaves out the contact's screening of the gap and the mixing of their states. Barriers read from transistors can be far lower. Only pure Fe, Co and Ni have spin, and no charge density wave is looked for, though a contact's free top layer can relax into one. A thin slab's work function and the change in its vacuum level swing with its thickness, and the sheet can settle differently on each slab. Here the two slabs' changes are 0.26 eV apart (5.6% of the work function).", "caution": "Some of these results are doubtful; see the notes after them.", "definitions": "The electron barrier is the sheet's conduction edge less the Fermi level, and the hole barrier the Fermi level less its valence edge. The spacing is between the two facing planes of atoms. The work of separation parts the two without letting either relax.", "free_sheet": {"structure": "GaSe type", "lattice_A": [4.064, 4.064], "ionisation_energy_eV": 5.626, "electron_affinity_eV": 3.504}, "values": {"electron_barrier_eV": 0.851, "hole_barrier_eV": 1.272, "work_function_of_slab_underside_eV": 4.631, "vacuum_level_change_on_adding_sheet_eV": -0.302, "rigid_work_of_separation_J_per_m2": 2.052, "spacing_between_outer_planes_A": 2.012}, "cells": [{"contact_thickness": "6 planes", "contact_strains": [0.0139, -0.0066], "area_A2": 143.02, "weight": 0.5, "values": {"electron_barrier_eV": 0.859, "hole_barrier_eV": 1.263, "work_function_of_slab_underside_eV": 4.526, "vacuum_level_change_on_adding_sheet_eV": -0.172, "rigid_work_of_separation_J_per_m2": 1.981, "spacing_between_outer_planes_A": 2.027}, "largest_force_eV_per_A": 0.038, "structure_from_learned_potential": {"cell_A": [[-8.128, 0.0, 0.0], [-2.032, -17.597, 0.0], [0.0, 0.0, 27.946]], "symbols": ["Ga", "Ga", "Te", "Te", "Ga", "Ga", "Te", "Te", "Ga", "Ga", "Te", "Te", "Ga", "Ga", "Te", "Te", "Ga", "Ga", "Te", "Te", "Ga", "Ga", "Te", "Te", "Ga", "Ga", "Te", "Te", "Ga", "Ga", "Te", "Te", "Ga", "Ga", "Te", "Te", "Ga", "Ga", "Te", "Te", "Rh", "Rh", "Rh", "Rh", "Rh", "Rh", "Rh", "Rh", "Rh", "Rh", "Rh", "Rh", "Rh", "Rh", "Rh", "Rh", "Rh", "Rh", "Rh", "Rh", "Rh", "Rh", "Rh", "Rh", "Rh", "Rh", "Rh", "Rh", "Rh", "Rh", "Rh", "Rh", "Rh", "Rh", "Rh", "Rh", "Rh", "Rh", "Rh", "Rh", "Rh", "Rh", "Rh", "Rh", "Rh", "Rh", "Rh", "Rh", "Rh", "Rh", "Rh", "Rh", "Rh", "Rh", "Rh", "Rh", "Rh", "Rh", "Rh", "Rh", "Rh", "Rh", "Rh", "Rh", "Rh", "Rh", "Rh", "Rh", "Rh", "Rh", "Rh", "Rh", "Rh", "Rh", "Rh", "Rh", "Rh", "Rh", "Rh", "Rh", "Rh", "Rh", "Rh", "Rh"], "positions_A": [[-15.216, -14.638, 19.366], [-15.123, -14.653, 16.895], [-15.21, -12.379, 20.832], [-15.152, -12.218, 15.702], [-11.107, -14.714, 19.385], [-10.989, -14.748, 16.942], [-11.168, -12.39, 20.742], [-11.131, -12.289, 15.924], [-13.218, -11.118, 19.599], [-13.172, -11.103, 17.16], [-13.176, -8.805, 20.946], [-13.139, -8.754, 15.829], [-15.187, -7.634, 19.644], [-15.163, -7.674, 17.217], [-15.188, -5.226, 20.783], [-15.239, -5.343, 15.94], [-9.103, -11.176, 19.589], [-9.018, -11.206, 17.16], [-9.123, -8.816, 20.86], [-9.124, -8.8, 16.033], [-11.176, -7.599, 19.648], [-11.178, -7.582, 17.212], [-11.13, -5.22, 20.853], [-11.116, -5.303, 15.761], [-13.132, -4.099, 19.484], [-13.168, -4.11, 17.046], [-13.184, -1.695, 20.59], [-13.394, -1.903, 15.528], [-9.115, -4.077, 19.51], [-9.164, -4.06, 17.075], [-9.121, -1.679, 20.639], [-9.182, -1.888, 15.434], [-11.141, -0.624, 19.216], [-11.243, -0.662, 16.734], [-11.147, 1.706, 20.553], [-11.041, 1.754, 15.562], [-7.1, -0.553, 19.273], [-7.229, -0.528, 16.798], [-7.048, 1.738, 20.664], [-6.967, 1.799, 15.401], [-7.211, -2.518, 13.55], [-3.645, -1.258, 13.546], [-0.005, -0.005, 13.527], [-6.407, -5.048, 13.479], [-2.741, -3.753, 13.519], [-5.514, -7.528, 13.501], [-1.892, -6.291, 13.502], [-8.262, -11.292, 13.506], [-4.634, -10.062, 13.503], [-1.018, -8.793, 13.474], [-7.414, -13.831, 13.525], [-3.759, -12.557, 13.479], [-6.541, -16.336, 13.512], [-2.957, -15.092, 13.575], [-1.377, -1.886, 12.204], [-5.87, -0.626, 12.215], [-4.29, -16.974, 12.215], [-0.508, -4.399, 12.221], [-5.013, -3.15, 12.21], [-7.774, -6.914, 12.216], [-4.135, -5.654, 12.216], [-2.385, -10.684, 12.216], [-6.886, -9.424, 12.221], [-3.27, -8.171, 12.22], [-9.652, -13.201, 12.225], [-6.021, -11.942, 12.211], [-8.789, -15.71, 12.2], [-5.141, -14.45, 12.213], [-3.628, -1.257, 10.917], [-2.032, -17.597, 10.917], [-6.531, -16.34, 10.917], [-2.758, -3.771, 10.917], [-7.257, -2.514, 10.917], [-1.887, -6.285, 10.917], [-6.386, -5.028, 10.917], [-4.644, -10.055, 10.917], [-1.016, -8.798, 10.917], [-5.515, -7.542, 10.917], [-3.774, -12.569, 10.917], [-8.273, -11.312, 10.917], [-2.903, -15.083, 10.917], [-7.402, -13.826, 10.917], [-5.878, -0.628, 9.545], [-4.282, -16.968, 9.545], [-8.781, -15.712, 9.545], [-5.007, -3.142, 9.545], [-1.379, -1.885, 9.545], [-4.136, -5.656, 9.545], [-0.508, -4.399, 9.545], [-6.894, -9.427, 9.545], [-3.266, -8.17, 9.545], [-7.765, -6.913, 9.545], [-6.023, -11.941, 9.545], [-2.395, -10.684, 9.545], [-5.152, -14.455, 9.545], [-9.652, -13.198, 9.545], [0.0, 0.0, 8.188], [-6.531, -16.34, 8.188], [-2.903, -15.083, 8.188], [-7.257, -2.514, 8.188], [-3.628, -1.257, 8.188], [-6.386, -5.028, 8.188], [-2.758, -3.771, 8.188], [-1.016, -8.798, 8.188], [-5.515, -7.542, 8.188], [-1.887, -6.285, 8.188], [-8.273, -11.312, 8.188], [-4.644, -10.055, 8.188], [-7.402, -13.826, 8.188], [-3.774, -12.569, 8.188], [-4.282, -16.968, 7.0], [-8.781, -15.712, 7.0], [-5.152, -14.455, 7.0], [-1.379, -1.885, 7.0], [-5.878, -0.628, 7.0], [-0.508, -4.399, 7.0], [-5.007, -3.142, 7.0], [-3.266, -8.17, 7.0], [-7.765, -6.913, 7.0], [-4.136, -5.656, 7.0], [-2.395, -10.684, 7.0], [-6.894, -9.427, 7.0], [-1.524, -13.198, 7.0], [-6.023, -11.941, 7.0]]}, "structure_after_dft": {"cell_A": [[-8.128, 0.0, 0.0], [-2.032, -17.597, 0.0], [0.0, 0.0, 27.946]], "symbols": ["Ga", "Ga", "Te", "Te", "Ga", "Ga", "Te", "Te", "Ga", "Ga", "Te", "Te", "Ga", "Ga", "Te", "Te", "Ga", "Ga", "Te", "Te", "Ga", "Ga", "Te", "Te", "Ga", "Ga", "Te", "Te", "Ga", "Ga", "Te", "Te", "Ga", "Ga", "Te", "Te", "Ga", "Ga", "Te", "Te", "Rh", "Rh", "Rh", "Rh", "Rh", "Rh", "Rh", "Rh", "Rh", "Rh", "Rh", "Rh", "Rh", "Rh", "Rh", "Rh", "Rh", "Rh", "Rh", "Rh", "Rh", "Rh", "Rh", "Rh", "Rh", "Rh", "Rh", "Rh", "Rh", "Rh", "Rh", "Rh", "Rh", "Rh", "Rh", "Rh", "Rh", "Rh", "Rh", "Rh", "Rh", "Rh", "Rh", "Rh", "Rh", "Rh", "Rh", "Rh", "Rh", "Rh", "Rh", "Rh", "Rh", "Rh", "Rh", "Rh", "Rh", "Rh", "Rh", "Rh", "Rh", "Rh", "Rh", "Rh", "Rh", "Rh", "Rh", "Rh", "Rh", "Rh", "Rh", "Rh", "Rh", "Rh", "Rh", "Rh", "Rh", "Rh", "Rh", "Rh", "Rh", "Rh", "Rh", "Rh"], "positions_A": [[-15.425, -14.503, 19.403], [-15.174, -14.545, 16.944], [-15.374, -12.281, 20.899], [-15.357, -12.089, 15.796], [-11.273, -14.512, 19.374], [-10.795, -14.795, 16.963], [-11.338, -12.278, 20.876], [-11.282, -12.267, 16.015], [-13.364, -11.023, 19.68], [-13.314, -11.065, 17.225], [-13.309, -8.687, 20.982], [-13.218, -8.735, 15.837], [-15.323, -7.542, 19.68], [-15.262, -7.705, 17.25], [-15.305, -5.09, 20.742], [-15.355, -5.419, 15.905], [-9.287, -11.072, 19.693], [-9.244, -11.123, 17.255], [-9.248, -8.699, 20.931], [-9.234, -8.774, 16.047], [-11.289, -7.508, 19.692], [-11.274, -7.565, 17.248], [-11.25, -5.078, 20.799], [-11.238, -5.347, 15.694], [-13.254, -4.068, 19.369], [-13.289, -4.166, 16.956], [-13.394, -1.519, 20.048], [-13.674, -1.978, 15.447], [-9.223, -4.024, 19.415], [-9.285, -4.124, 17.0], [-9.387, -1.506, 20.164], [-9.402, -2.173, 14.962], [-11.363, -0.48, 18.621], [-11.311, -0.337, 16.082], [-11.315, 1.692, 20.274], [-10.998, 2.202, 15.356], [-7.372, -0.368, 18.822], [-7.577, -0.218, 16.314], [-7.239, 1.733, 20.52], [-6.767, 2.082, 14.948], [-7.195, -2.555, 13.555], [-3.654, -1.246, 13.806], [0.0, -0.017, 13.844], [-6.414, -5.096, 13.507], [-2.78, -3.808, 13.53], [-5.509, -7.554, 13.52], [-1.902, -6.325, 13.528], [-8.252, -11.271, 13.517], [-4.648, -10.053, 13.527], [-1.025, -8.796, 13.506], [-7.37, -13.752, 13.553], [-3.744, -12.51, 13.526], [-6.545, -16.334, 13.553], [-2.937, -15.056, 13.567], [-1.376, -1.875, 12.217], [-5.861, -0.641, 12.271], [-4.294, -16.977, 12.278], [-0.504, -4.416, 12.253], [-5.007, -3.146, 12.247], [-7.773, -6.917, 12.267], [-4.133, -5.66, 12.255], [-2.388, -10.684, 12.269], [-6.888, -9.417, 12.258], [-3.272, -8.176, 12.256], [-9.657, -13.178, 12.263], [-6.022, -11.924, 12.253], [-8.808, -15.724, 12.208], [-5.148, -14.449, 12.245], [-3.628, -1.257, 10.947], [-2.032, -17.597, 10.947], [-6.531, -16.34, 10.947], [-2.758, -3.771, 10.947], [-7.257, -2.514, 10.947], [-1.887, -6.285, 10.947], [-6.386, -5.028, 10.947], [-4.644, -10.055, 10.947], [-1.016, -8.798, 10.947], [-5.515, -7.542, 10.947], [-3.774, -12.569, 10.947], [-8.273, -11.312, 10.947], [-2.903, -15.083, 10.947], [-7.402, -13.826, 10.947], [-5.878, -0.628, 9.596], [-4.282, -16.968, 9.596], [-8.781, -15.712, 9.596], [-5.007, -3.142, 9.596], [-1.379, -1.885, 9.596], [-4.136, -5.656, 9.596], [-0.508, -4.399, 9.596], [-6.894, -9.427, 9.596], [-3.266, -8.17, 9.596], [-7.765, -6.913, 9.596], [-6.023, -11.941, 9.596], [-2.395, -10.684, 9.596], [-5.152, -14.455, 9.596], [-9.652, -13.198, 9.596], [0.0, 0.0, 8.238], [-6.531, -16.34, 8.238], [-2.903, -15.083, 8.238], [-7.257, -2.514, 8.238], [-3.628, -1.257, 8.238], [-6.386, -5.028, 8.238], [-2.758, -3.771, 8.238], [-1.016, -8.798, 8.238], [-5.515, -7.542, 8.238], [-1.887, -6.285, 8.238], [-8.273, -11.312, 8.238], [-4.644, -10.055, 8.238], [-7.402, -13.826, 8.238], [-3.774, -12.569, 8.238], [-4.282, -16.968, 7.057], [-8.781, -15.712, 7.057], [-5.152, -14.455, 7.057], [-1.379, -1.885, 7.057], [-5.878, -0.628, 7.057], [-0.508, -4.399, 7.057], [-5.007, -3.142, 7.057], [-3.266, -8.17, 7.057], [-7.765, -6.913, 7.057], [-4.136, -5.656, 7.057], [-2.395, -10.684, 7.057], [-6.894, -9.427, 7.057], [-1.524, -13.198, 7.057], [-6.023, -11.941, 7.057]]}}, {"contact_thickness": "7 planes", "contact_strains": [0.0139, -0.0066], "area_A2": 143.02, "weight": 0.5, "values": {"electron_barrier_eV": 0.842, "hole_barrier_eV": 1.28, "work_function_of_slab_underside_eV": 4.736, "vacuum_level_change_on_adding_sheet_eV": -0.433, "rigid_work_of_separation_J_per_m2": 2.123, "spacing_between_outer_planes_A": 1.997}, "largest_force_eV_per_A": 0.03, "structure_from_learned_potential": {"cell_A": [[-8.128, 0.0, 0.0], [-2.032, -17.597, 0.0], [0.0, 0.0, 29.375]], "symbols": ["Ga", "Ga", "Te", "Te", "Ga", "Ga", "Te", "Te", "Ga", "Ga", "Te", "Te", "Ga", "Ga", "Te", "Te", "Ga", "Ga", "Te", "Te", "Ga", "Ga", "Te", "Te", "Ga", "Ga", "Te", "Te", "Ga", "Ga", "Te", "Te", "Ga", "Ga", "Te", "Te", "Ga", "Ga", "Te", "Te", "Rh", "Rh", "Rh", "Rh", "Rh", "Rh", "Rh", "Rh", "Rh", "Rh", "Rh", "Rh", "Rh", "Rh", "Rh", "Rh", "Rh", "Rh", "Rh", "Rh", "Rh", "Rh", "Rh", "Rh", "Rh", "Rh", "Rh", "Rh", "Rh", "Rh", "Rh", "Rh", "Rh", "Rh", "Rh", "Rh", "Rh", "Rh", "Rh", "Rh", "Rh", "Rh", "Rh", "Rh", "Rh", "Rh", "Rh", "Rh", "Rh", "Rh", "Rh", "Rh", "Rh", "Rh", "Rh", "Rh", "Rh", "Rh", "Rh", "Rh", "Rh", "Rh", "Rh", "Rh", "Rh", "Rh", "Rh", "Rh", "Rh", "Rh", "Rh", "Rh", "Rh", "Rh", "Rh", "Rh", "Rh", "Rh", "Rh", "Rh", "Rh", "Rh", "Rh", "Rh", "Rh", "Rh", "Rh", "Rh", "Rh", "Rh", "Rh", "Rh", "Rh", "Rh", "Rh", "Rh", "Rh", "Rh"], "positions_A": [[-14.053, -17.843, 20.616], [-13.828, -17.699, 18.196], [-14.116, -15.686, 22.249], [-13.951, -15.257, 17.131], [-9.99, -17.803, 20.625], [-9.812, -17.588, 18.208], [-10.011, -15.644, 22.246], [-9.984, -15.184, 17.191], [-12.085, -14.398, 21.122], [-11.969, -14.327, 18.706], [-12.092, -12.018, 22.375], [-12.057, -12.05, 17.38], [-14.114, -10.816, 21.082], [-14.117, -10.962, 18.645], [-14.128, -8.366, 22.165], [-14.19, -8.853, 16.991], [-7.985, -14.364, 21.056], [-7.857, -14.395, 18.611], [-8.004, -12.015, 22.373], [-7.984, -12.066, 17.313], [-10.051, -10.861, 21.091], [-10.0, -10.999, 18.675], [-10.05, -8.373, 22.11], [-10.162, -8.844, 17.19], [-12.105, -7.394, 20.714], [-12.255, -7.648, 18.324], [-12.225, -4.812, 21.232], [-12.236, -5.758, 16.331], [-8.002, -7.429, 20.661], [-8.074, -7.652, 18.274], [-8.068, -4.826, 21.126], [-8.338, -5.543, 16.7], [-10.186, -3.742, 19.865], [-10.249, -3.633, 17.376], [-9.989, -1.625, 21.584], [-9.743, -1.07, 16.705], [-6.056, -3.706, 19.652], [-6.241, -3.516, 17.053], [-5.944, -1.659, 21.503], [-5.754, -0.7, 16.485], [-7.197, -2.447, 15.004], [-3.587, -1.278, 14.882], [-0.029, 0.038, 14.902], [-6.358, -5.006, 15.096], [-2.814, -3.796, 15.025], [-5.476, -7.534, 14.841], [-1.89, -6.311, 14.894], [-8.269, -11.312, 14.843], [-4.64, -10.066, 14.883], [-1.02, -8.825, 14.832], [-7.395, -13.815, 14.885], [-3.784, -12.56, 14.842], [-6.606, -16.359, 14.904], [-2.919, -15.056, 14.844], [-1.37, -1.905, 13.574], [-5.872, -0.625, 13.524], [-4.284, -16.963, 13.572], [-0.476, -4.371, 13.602], [-5.011, -3.14, 13.583], [-7.766, -6.906, 13.564], [-4.147, -5.648, 13.505], [-2.405, -10.688, 13.576], [-6.896, -9.425, 13.564], [-3.252, -8.184, 13.553], [-9.643, -13.195, 13.582], [-6.025, -11.942, 13.583], [-8.794, -15.698, 13.569], [-5.163, -14.463, 13.575], [-3.628, -1.257, 12.232], [-2.032, -17.597, 12.232], [-6.531, -16.34, 12.232], [-2.758, -3.771, 12.232], [-7.257, -2.514, 12.232], [-1.887, -6.285, 12.232], [-6.386, -5.028, 12.232], [-4.644, -10.055, 12.232], [-1.016, -8.798, 12.232], [-5.515, -7.542, 12.232], [-3.774, -12.569, 12.232], [-8.273, -11.312, 12.232], [-2.903, -15.083, 12.232], [-7.402, -13.826, 12.232], [-5.878, -0.628, 10.915], [-4.282, -16.968, 10.915], [-8.781, -15.712, 10.915], [-5.007, -3.142, 10.915], [-1.379, -1.885, 10.915], [-4.136, -5.656, 10.915], [-0.508, -4.399, 10.915], [-6.894, -9.427, 10.915], [-3.266, -8.17, 10.915], [-7.765, -6.913, 10.915], [-6.023, -11.941, 10.915], [-2.395, -10.684, 10.915], [-5.152, -14.455, 10.915], [-9.652, -13.198, 10.915], [0.0, 0.0, 9.56], [-6.531, -16.34, 9.56], [-2.903, -15.083, 9.56], [-7.257, -2.514, 9.56], [-3.628, -1.257, 9.56], [-6.386, -5.028, 9.56], [-2.758, -3.771, 9.56], [-1.016, -8.798, 9.56], [-5.515, -7.542, 9.56], [-1.887, -6.285, 9.56], [-8.273, -11.312, 9.56], [-4.644, -10.055, 9.56], [-7.402, -13.826, 9.56], [-3.774, -12.569, 9.56], [-4.282, -16.968, 8.209], [-8.781, -15.712, 8.209], [-5.152, -14.455, 8.209], [-1.379, -1.885, 8.209], [-5.878, -0.628, 8.209], [-0.508, -4.399, 8.209], [-5.007, -3.142, 8.209], [-3.266, -8.17, 8.209], [-7.765, -6.913, 8.209], [-4.136, -5.656, 8.209], [-2.395, -10.684, 8.209], [-6.894, -9.427, 8.209], [-1.524, -13.198, 8.209], [-6.023, -11.941, 8.209], [-6.531, -16.34, 7.0], [-2.903, -15.083, 7.0], [-7.402, -13.826, 7.0], [-3.628, -1.257, 7.0], [0.0, 0.0, 7.0], [-2.758, -3.771, 7.0], [-7.257, -2.514, 7.0], [-5.515, -7.542, 7.0], [-1.887, -6.285, 7.0], [-6.386, -5.028, 7.0], [-4.644, -10.055, 7.0], [-1.016, -8.798, 7.0], [-3.774, -12.569, 7.0], [-8.273, -11.312, 7.0]]}, "structure_after_dft": {"cell_A": [[-8.128, 0.0, 0.0], [-2.032, -17.597, 0.0], [0.0, 0.0, 29.375]], "symbols": ["Ga", "Ga", "Te", "Te", "Ga", "Ga", "Te", "Te", "Ga", "Ga", "Te", "Te", "Ga", "Ga", "Te", "Te", "Ga", "Ga", "Te", "Te", "Ga", "Ga", "Te", "Te", "Ga", "Ga", "Te", "Te", "Ga", "Ga", "Te", "Te", "Ga", "Ga", "Te", "Te", "Ga", "Ga", "Te", "Te", "Rh", "Rh", "Rh", "Rh", "Rh", "Rh", "Rh", "Rh", "Rh", "Rh", "Rh", "Rh", "Rh", "Rh", "Rh", "Rh", "Rh", "Rh", "Rh", "Rh", "Rh", "Rh", "Rh", "Rh", "Rh", "Rh", "Rh", "Rh", "Rh", "Rh", "Rh", "Rh", "Rh", "Rh", "Rh", "Rh", "Rh", "Rh", "Rh", "Rh", "Rh", "Rh", "Rh", "Rh", "Rh", "Rh", "Rh", "Rh", "Rh", "Rh", "Rh", "Rh", "Rh", "Rh", "Rh", "Rh", "Rh", "Rh", "Rh", "Rh", "Rh", "Rh", "Rh", "Rh", "Rh", "Rh", "Rh", "Rh", "Rh", "Rh", "Rh", "Rh", "Rh", "Rh", "Rh", "Rh", "Rh", "Rh", "Rh", "Rh", "Rh", "Rh", "Rh", "Rh", "Rh", "Rh", "Rh", "Rh", "Rh", "Rh", "Rh", "Rh", "Rh", "Rh", "Rh", "Rh", "Rh", "Rh"], "positions_A": [[-14.149, -17.827, 20.564], [-13.83, -17.631, 18.132], [-14.197, -15.673, 22.187], [-14.106, -15.191, 17.091], [-10.065, -17.797, 20.624], [-9.825, -17.644, 18.198], [-10.096, -15.629, 22.203], [-10.122, -15.219, 17.238], [-12.165, -14.366, 21.097], [-12.111, -14.272, 18.672], [-12.126, -12.014, 22.381], [-12.093, -12.014, 17.316], [-14.139, -10.828, 21.09], [-14.124, -10.946, 18.643], [-14.112, -8.371, 22.148], [-14.121, -8.832, 16.995], [-8.074, -14.347, 21.028], [-8.004, -14.331, 18.576], [-8.054, -12.013, 22.344], [-8.018, -12.012, 17.285], [-10.1, -10.851, 21.087], [-10.051, -10.991, 18.661], [-10.067, -8.371, 22.111], [-10.117, -8.815, 17.19], [-12.096, -7.379, 20.697], [-12.194, -7.584, 18.293], [-12.233, -4.792, 21.185], [-12.25, -5.691, 16.227], [-8.005, -7.428, 20.698], [-8.013, -7.711, 18.316], [-8.08, -4.817, 21.14], [-8.322, -5.616, 16.702], [-10.175, -3.744, 19.832], [-10.174, -3.655, 17.325], [-10.072, -1.614, 21.537], [-9.762, -1.086, 16.633], [-6.095, -3.718, 19.635], [-6.441, -3.509, 17.075], [-6.009, -1.663, 21.476], [-5.826, -0.646, 16.279], [-7.2, -2.476, 14.98], [-3.596, -1.276, 14.904], [-0.024, 0.028, 14.901], [-6.403, -5.022, 15.078], [-2.788, -3.788, 14.976], [-5.505, -7.549, 14.83], [-1.866, -6.312, 14.898], [-8.26, -11.333, 14.835], [-4.652, -10.08, 14.896], [-1.019, -8.845, 14.837], [-7.375, -13.809, 14.897], [-3.785, -12.555, 14.83], [-6.567, -16.328, 14.862], [-2.898, -15.051, 14.855], [-1.385, -1.912, 13.577], [-5.868, -0.62, 13.507], [-4.276, -16.97, 13.58], [-0.477, -4.385, 13.592], [-5.015, -3.149, 13.582], [-7.777, -6.909, 13.569], [-4.141, -5.665, 13.503], [-2.405, -10.684, 13.583], [-6.891, -9.429, 13.578], [-3.254, -8.191, 13.569], [-9.64, -13.2, 13.582], [-6.024, -11.943, 13.577], [-8.798, -15.692, 13.576], [-5.151, -14.458, 13.584], [-3.628, -1.257, 12.226], [-2.032, -17.597, 12.226], [-6.531, -16.34, 12.226], [-2.758, -3.771, 12.226], [-7.257, -2.514, 12.226], [-1.887, -6.285, 12.226], [-6.386, -5.028, 12.226], [-4.644, -10.055, 12.226], [-1.016, -8.798, 12.226], [-5.515, -7.542, 12.226], [-3.774, -12.569, 12.226], [-8.273, -11.312, 12.226], [-2.903, -15.083, 12.226], [-7.402, -13.826, 12.226], [-5.878, -0.628, 10.924], [-4.282, -16.968, 10.924], [-8.781, -15.712, 10.924], [-5.007, -3.142, 10.924], [-1.379, -1.885, 10.924], [-4.136, -5.656, 10.924], [-0.508, -4.399, 10.924], [-6.894, -9.427, 10.924], [-3.266, -8.17, 10.924], [-7.765, -6.913, 10.924], [-6.023, -11.941, 10.924], [-2.395, -10.684, 10.924], [-5.152, -14.455, 10.924], [-9.652, -13.198, 10.924], [0.0, 0.0, 9.576], [-6.531, -16.34, 9.576], [-2.903, -15.083, 9.576], [-7.257, -2.514, 9.576], [-3.628, -1.257, 9.576], [-6.386, -5.028, 9.576], [-2.758, -3.771, 9.576], [-1.016, -8.798, 9.576], [-5.515, -7.542, 9.576], [-1.887, -6.285, 9.576], [-8.273, -11.312, 9.576], [-4.644, -10.055, 9.576], [-7.402, -13.826, 9.576], [-3.774, -12.569, 9.576], [-4.282, -16.968, 8.231], [-8.781, -15.712, 8.231], [-5.152, -14.455, 8.231], [-1.379, -1.885, 8.231], [-5.878, -0.628, 8.231], [-0.508, -4.399, 8.231], [-5.007, -3.142, 8.231], [-3.266, -8.17, 8.231], [-7.765, -6.913, 8.231], [-4.136, -5.656, 8.231], [-2.395, -10.684, 8.231], [-6.894, -9.427, 8.231], [-1.524, -13.198, 8.231], [-6.023, -11.941, 8.231], [-6.531, -16.34, 7.028], [-2.903, -15.083, 7.028], [-7.402, -13.826, 7.028], [-3.628, -1.257, 7.028], [0.0, 0.0, 7.028], [-2.758, -3.771, 7.028], [-7.257, -2.514, 7.028], [-5.515, -7.542, 7.028], [-1.887, -6.285, 7.028], [-6.386, -5.028, 7.028], [-4.644, -10.055, 7.028], [-1.016, -8.798, 7.028], [-3.774, -12.569, 7.028], [-8.273, -11.312, 7.028]]}}], "notes_on_the_results": {"notes": ["in the first cell, the atoms of the sheet's lowest plane lie from 1.37 to 2.47 Å over the contact's top plane, and the barriers are means over places that differ by up to 0.29 eV", "in the second cell, the atoms of the sheet's lowest plane lie from 1.33 to 2.42 Å over the contact's top plane, and the barriers are means over places that differ by up to 0.28 eV", "a bond in the sheet has changed by over 10%, so the barriers only say where the free sheet's edges would lie"]}, "run_times": ["starting structure from the learned potential PET-MAD, 2 runs (124 to 138 atoms): 90 to 187 s each on 16 vCPUs (AMD EPYC).", "r²SCAN+rVV10 relaxation in our DFT code, 2 runs (124 to 138 atoms): 1,834 to 2,798 s each on 60 vCPUs (AMD EPYC).", "r²SCAN+rVV10 single point in our DFT code, 2 runs (124 to 138 atoms): 244 to 286 s each on 60 vCPUs (AMD EPYC).", "r²SCAN+rVV10 single points on the whole and its two parts in our DFT code, 2 runs (124 to 138 atoms): 570 to 664 s each on 60 vCPUs (AMD EPYC).", "single point in r²SCAN+rVV10, in our DFT code, 2 runs (84 to 98 atoms): 105 to 300 s each on 16 vCPUs (AMD EPYC, Intel Xeon)."]}